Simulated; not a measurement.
{"series": "Wet etching by NH₂OH, by its O, with 3 further water molecules: M(OH)₂(H₂O)–NHM(OH)₂(H₂O)", "what_changes": "the element M", "about": "These values are gathered from the members' own records, and the series may have further members that aren't given here. A pair of members is compared in the methods that have both. The methods disagree on it if two put it in opposite orders, each by more than any stated margin, and it's otherwise too close to tell if one is within that margin. Signs are counted likewise. A percentage is null where the mean size is within the margin. Agreement between methods doesn't show that they're right.", "quantities": [{"quantity": "the free-energy barrier at 25 °C, in kJ/mol, as the largest rise from the separate reactants, their complex or an intermediate", "methods_and_checks": ["Each cluster is a free molecule, whose name gives the bond that breaks after a dash, or as atoms 1 and 2 of its SMILES, and one step's rate isn't a film's etch rate. The functionals' values are def2-TZVPD single points by PySCF 2.15.1, in SMD water unless another continuum is named, on B3LYP-D4's structures, which a learned potential proposed, and with B3LYP-D4's vibrations. Any CCSD(T) is Psi4 1.11's DLPNO, with MP2's correction to the basis limit and ωB97M-V's solvation. The separate reactants are the cluster alone, and the etchant with its waters, each at 1 mol/L but for water, which is pure. Every method's barrier is along the path whose top is the lowest found by ωB97M-V, though it may start from a minimum beside that path, and every method's highest free energy is on that same path, which needn't be the lowest by the other methods. These calculations missed their check against measurements. ωB97M-V's barriers are 13 kJ/mol (17%) off on average for molecules in water, and order 49 of 53 clearly different pairs rightly, but its differences are about as far off as the measured ones are large. Against films' etch rates it's 27 kJ/mol (30%) off for Si, Ge and their compounds, and 44 (54%) too low for metals' oxides. It orders only 24 of 35 clear pairs of films rightly, and wrongly makes nitride faster than silica in dilute HF, and Ge slower than Si in H₂O₂.", "A metal starts with at most four neighbours here, fewer than it has in many solids, and so may react far more easily than its film. Its levels include its uptake of water, which is taken to be fast, so they aren't like for like with a nonmetal's. It can take up only the case's own few waters, which it shares with any second metal, so it may still have too few."], "members": [{"member": "Al(OH)₂(H₂O)–NHAl(OH)₂(H₂O)", "note": "Binding first. The cluster's form has NH₂(Al)(Al) and OH(Al) in place of the named form's NH(Al)(Al) and OH₂(Al), since none was found that is clearly lower by ωB97M-V.", "ωB97M-V": 59.7, "PBE0-D3(BJ)": 65.9, "r²SCAN-D4": 60.7, "LC-ωPBE-D3(BJ)": 67.0, "ωB97M-V in C-PCM": 55.9}, {"member": "Ga(OH)₂(H₂O)–NHGa(OH)₂(H₂O)", "note": "Binding first. The cluster's form has NH₂(Ga)(Ga) and OH(Ga) in place of the named form's NH(Ga)(Ga) and OH₂(Ga), since none was found that is clearly lower by ωB97M-V.", "ωB97M-V": 57.7, "PBE0-D3(BJ)": 66.7, "r²SCAN-D4": 57.7, "LC-ωPBE-D3(BJ)": 67.1, "ωB97M-V in C-PCM": 61.0}], "agreement": {"margin": 4.0, "all methods": {"on_each_member's_sign": {"agree": 2, "disagree": 0}, "on_each_pair's_order": {"agree": 0, "disagree": 0, "too_close_to_tell": 1}}, "PBE0-D3(BJ) against ωB97M-V": {"on_each_member's_sign": {"agree": 2, "disagree": 0}, "on_each_pair's_order": {"agree": 0, "disagree": 0, "too_close_to_tell": 1}, "mean_difference": 7.6, "mean_absolute_difference_as_percent_of_the_mean_size": 12.9, "mean_absolute_difference_in_changes_between_members_as_percent_of_their_mean_size": null}, "r²SCAN-D4 against ωB97M-V": {"on_each_member's_sign": {"agree": 2, "disagree": 0}, "on_each_pair's_order": {"agree": 0, "disagree": 0, "too_close_to_tell": 1}, "mean_difference": 0.5, "mean_absolute_difference_as_percent_of_the_mean_size": 0.9, "mean_absolute_difference_in_changes_between_members_as_percent_of_their_mean_size": null}, "LC-ωPBE-D3(BJ) against ωB97M-V": {"on_each_member's_sign": {"agree": 2, "disagree": 0}, "on_each_pair's_order": {"agree": 0, "disagree": 0, "too_close_to_tell": 1}, "mean_difference": 8.35, "mean_absolute_difference_as_percent_of_the_mean_size": 14.2, "mean_absolute_difference_in_changes_between_members_as_percent_of_their_mean_size": null}, "ωB97M-V in C-PCM against ωB97M-V": {"on_each_member's_sign": {"agree": 2, "disagree": 0}, "on_each_pair's_order": {"agree": 0, "disagree": 0, "too_close_to_tell": 1}, "mean_difference": -0.25, "mean_absolute_difference_as_percent_of_the_mean_size": 6.0, "mean_absolute_difference_in_changes_between_members_as_percent_of_their_mean_size": null}}}, {"quantity": "the path's highest free energy above the separate reactants at 25 °C, in kJ/mol", "methods_and_checks": ["Each cluster is a free molecule, whose name gives the bond that breaks after a dash, or as atoms 1 and 2 of its SMILES, and one step's rate isn't a film's etch rate. The functionals' values are def2-TZVPD single points by PySCF 2.15.1, in SMD water unless another continuum is named, on B3LYP-D4's structures, which a learned potential proposed, and with B3LYP-D4's vibrations. Any CCSD(T) is Psi4 1.11's DLPNO, with MP2's correction to the basis limit and ωB97M-V's solvation. The separate reactants are the cluster alone, and the etchant with its waters, each at 1 mol/L but for water, which is pure. Every method's barrier is along the path whose top is the lowest found by ωB97M-V, though it may start from a minimum beside that path, and every method's highest free energy is on that same path, which needn't be the lowest by the other methods. These calculations missed their check against measurements. ωB97M-V's barriers are 13 kJ/mol (17%) off on average for molecules in water, and order 49 of 53 clearly different pairs rightly, but its differences are about as far off as the measured ones are large. Against films' etch rates it's 27 kJ/mol (30%) off for Si, Ge and their compounds, and 44 (54%) too low for metals' oxides. It orders only 24 of 35 clear pairs of films rightly, and wrongly makes nitride faster than silica in dilute HF, and Ge slower than Si in H₂O₂.", "A metal starts with at most four neighbours here, fewer than it has in many solids, and so may react far more easily than its film. Its levels include its uptake of water, which is taken to be fast, so they aren't like for like with a nonmetal's. It can take up only the case's own few waters, which it shares with any second metal, so it may still have too few."], "members": [{"member": "Al(OH)₂(H₂O)–NHAl(OH)₂(H₂O)", "ωB97M-V": 39.4, "PBE0-D3(BJ)": 36.1, "r²SCAN-D4": 30.0, "LC-ωPBE-D3(BJ)": 43.7, "ωB97M-V in C-PCM": 29.5}, {"member": "Ga(OH)₂(H₂O)–NHGa(OH)₂(H₂O)", "ωB97M-V": 44.4, "PBE0-D3(BJ)": 43.1, "r²SCAN-D4": 33.0, "LC-ωPBE-D3(BJ)": 49.5, "ωB97M-V in C-PCM": 40.7}], "agreement": {"margin": 4.0, "all methods": {"on_each_member's_sign": {"agree": 2, "disagree": 0}, "on_each_pair's_order": {"agree": 0, "disagree": 0, "too_close_to_tell": 1}}, "PBE0-D3(BJ) against ωB97M-V": {"on_each_member's_sign": {"agree": 2, "disagree": 0}, "on_each_pair's_order": {"agree": 1, "disagree": 0}, "mean_difference": -2.3, "mean_absolute_difference_as_percent_of_the_mean_size": 5.5, "mean_absolute_difference_in_changes_between_members_as_percent_of_their_mean_size": 40.0}, "r²SCAN-D4 against ωB97M-V": {"on_each_member's_sign": {"agree": 2, "disagree": 0}, "on_each_pair's_order": {"agree": 0, "disagree": 0, "too_close_to_tell": 1}, "mean_difference": -10.4, "mean_absolute_difference_as_percent_of_the_mean_size": 24.8, "mean_absolute_difference_in_changes_between_members_as_percent_of_their_mean_size": 40.0}, "LC-ωPBE-D3(BJ) against ωB97M-V": {"on_each_member's_sign": {"agree": 2, "disagree": 0}, "on_each_pair's_order": {"agree": 1, "disagree": 0}, "mean_difference": 4.7, "mean_absolute_difference_as_percent_of_the_mean_size": 11.2, "mean_absolute_difference_in_changes_between_members_as_percent_of_their_mean_size": 16.0}, "ωB97M-V in C-PCM against ωB97M-V": {"on_each_member's_sign": {"agree": 2, "disagree": 0}, "on_each_pair's_order": {"agree": 1, "disagree": 0}, "mean_difference": -6.8, "mean_absolute_difference_as_percent_of_the_mean_size": 16.2, "mean_absolute_difference_in_changes_between_members_as_percent_of_their_mean_size": 124.0}}}, {"quantity": "the free energy of the whole reaction with the neutral reagent, between separate molecules with no explicit water at 25 °C, in kJ/mol", "methods_and_checks": ["Each cluster is a free molecule, whose name gives the bond that breaks after a dash, or as atoms 1 and 2 of its SMILES, and one step's rate isn't a film's etch rate. The functionals' values are def2-TZVPD single points by PySCF 2.15.1, in SMD water unless another continuum is named, on B3LYP-D4's structures, which a learned potential proposed, and with B3LYP-D4's vibrations. Any CCSD(T) is Psi4 1.11's DLPNO, with MP2's correction to the basis limit and ωB97M-V's solvation. The separate reactants are the cluster alone, and the etchant with its waters, each at 1 mol/L but for water, which is pure.", "Against eight measured equilibria, ωB97M-V's net reactions are 28 kJ/mol (109%) too favourable for the four in which HF replaces a borate's OH, and 6 (47%) off on average for the rest."], "members": [{"member": "Al(OH)₂(H₂O)–NHAl(OH)₂(H₂O)", "note": "The form of [OH][Al]([OH])(<-[OH2])[NH][Al]([OH])([OH])<-[OH2] that is used has NH₂(Al)(Al) and OH(Al) in place of the named form's NH(Al)(Al) and OH₂(Al), since none was found that is clearly lower by ωB97M-V. The form of N[O][Al]([OH])([OH])<-[OH2] that is used has NH₃(O) and OH(Al) in place of the named form's NH₂(O) and OH₂(Al), since none was found that is clearly lower by ωB97M-V. The form of [NH2][Al]([OH])([OH])<-[OH2] that is used has NH₃(Al) and OH(Al) in place of the named form's NH₂(Al) and OH₂(Al), since none was found that is clearly lower by ωB97M-V.", "ωB97M-V": -58.2, "PBE0-D3(BJ)": -54.7, "r²SCAN-D4": -58.4, "LC-ωPBE-D3(BJ)": -57.4, "CCSD(T)": -60.1, "ωB97M-V in C-PCM": -57.5}, {"member": "Ga(OH)₂(H₂O)–NHGa(OH)₂(H₂O)", "note": "The form of [OH][Ga]([OH])(<-[OH2])[NH][Ga]([OH])([OH])<-[OH2] that is used has NH₂(Ga)(Ga) and OH(Ga) in place of the named form's NH(Ga)(Ga) and OH₂(Ga), since none was found that is clearly lower by ωB97M-V. The form of N[O][Ga]([OH])([OH])<-[OH2] that is used has NH₃(O) and OH(Ga) in place of the named form's NH₂(O) and OH₂(Ga), since none was found that is clearly lower by ωB97M-V. The form of [NH2][Ga]([OH])([OH])<-[OH2] that is used has NH₃(Ga) and OH(Ga) in place of the named form's NH₂(Ga) and OH₂(Ga), since none was found that is clearly lower by ωB97M-V.", "ωB97M-V": -34.0, "PBE0-D3(BJ)": -32.9, "r²SCAN-D4": -35.5, "LC-ωPBE-D3(BJ)": -36.6, "CCSD(T)": -36.1, "ωB97M-V in C-PCM": -30.5}], "agreement": {"margin": 4.0, "all methods": {"on_each_member's_sign": {"agree": 2, "disagree": 0}, "on_each_pair's_order": {"agree": 1, "disagree": 0}}, "PBE0-D3(BJ) against ωB97M-V": {"on_each_member's_sign": {"agree": 2, "disagree": 0}, "on_each_pair's_order": {"agree": 1, "disagree": 0}, "mean_difference": 2.3, "mean_absolute_difference_as_percent_of_the_mean_size": 5.0, "mean_absolute_difference_in_changes_between_members_as_percent_of_their_mean_size": 9.9}, "r²SCAN-D4 against ωB97M-V": {"on_each_member's_sign": {"agree": 2, "disagree": 0}, "on_each_pair's_order": {"agree": 1, "disagree": 0}, "mean_difference": -0.85, "mean_absolute_difference_as_percent_of_the_mean_size": 1.8, "mean_absolute_difference_in_changes_between_members_as_percent_of_their_mean_size": 5.4}, "LC-ωPBE-D3(BJ) against ωB97M-V": {"on_each_member's_sign": {"agree": 2, "disagree": 0}, "on_each_pair's_order": {"agree": 1, "disagree": 0}, "mean_difference": -0.9, "mean_absolute_difference_as_percent_of_the_mean_size": 3.7, "mean_absolute_difference_in_changes_between_members_as_percent_of_their_mean_size": 14.0}, "CCSD(T) against ωB97M-V": {"on_each_member's_sign": {"agree": 2, "disagree": 0}, "on_each_pair's_order": {"agree": 1, "disagree": 0}, "mean_difference": -2.0, "mean_absolute_difference_as_percent_of_the_mean_size": 4.3, "mean_absolute_difference_in_changes_between_members_as_percent_of_their_mean_size": 0.8}, "ωB97M-V in C-PCM against ωB97M-V": {"on_each_member's_sign": {"agree": 2, "disagree": 0}, "on_each_pair's_order": {"agree": 1, "disagree": 0}, "mean_difference": 2.1, "mean_absolute_difference_as_percent_of_the_mean_size": 4.6, "mean_absolute_difference_in_changes_between_members_as_percent_of_their_mean_size": 11.6}}}]}